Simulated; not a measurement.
{"step": "CH3NHCH* → CH3NHC* + H*", "face": "Co(0001)", "about": "Part of a network of reactions for the thermal atomic layer deposition of Co on itself. The slab was cut from the crystal at rev-vdW-DF2's lattice (a = 2.478, c = 4.003 Å), and is 6.0 Å thick, with its lowest 50% of atoms held. It's a magnet in rev-vdW-DF2, with up to 1.7 μB on an atom, and the learned potentials that proposed its structures take no spin. In rev-vdW-DF2's tests of this slab with Cl, CO and an adatom, a finer k-mesh than the energies' moved an energy of adsorption by up to 0.02 eV (1.2%), a wider cell (where the site was the same) by 0.01 eV (0.7%), and more held layers by 0.02 eV (0.9%), where the percentages are of those energies' mean size. r²SCAN+rVV10 makes the clean slab a stronger magnet than rev-vdW-DF2 does (1.80 μB an atom against 1.67), and can stand apart on it: counted from CH₄ and H₂, it puts a C atom 0.67 eV higher, against at most 0.13 on the pure metals without spin.", "method": "Plane-wave PAW DFT in our DFT code. rev-vdW-DF2 made the structures and vibrations, from starts that learned potentials proposed, and r²SCAN+rVV10, optB88-vdW and RPBE are single points on those structures. optB88-vdW is close kin to rev-vdW-DF2, so their agreement shows little, and RPBE has no dispersion, so it binds large fragments too weakly. A star marks what is adsorbed. Each fragment is alone in its cell on a clean face, where a film that grows is crowded and rough. Energies are electronic, with no zero-point energy unless they say so. The slab is Co64, with its lowest 32 atoms held, in a cell of 0.85 nm² by 22.5 Å, with a dipole correction. Its k-mesh is 2×2 shifted for structures and 3×3 shifted for energies, which are extrapolated from a Gaussian smearing of 0.2 eV. Each energy had a search for lower electronic states. rev-vdW-DF2's also tested for a magnet, and the other methods have spin only where it found one. Wavenumbers are with the slab held still, so by the reduced mass the stretch of a bond to one of its atoms is too low, by up to about half where that atom is much the lighter. Reactants and products are each at their lowest found, and apart, from runs that aren't among those timed here. Atoms count as bonded within 1.22 times the sum of their covalent radii plus 0.1 Å, and hollows of different stacking aren't told apart.", "search": "The learned potential PET-MAD began 18 scans and 40 guesses with the bonds half made, and refined the lowest, which it also tried at 24 other places. Another learned potential climbed from 32 copies of the lowest tops. DFT tried 3 of the lowest paths, and a lower one may exist. Moves between sites and conformers are taken to be faster than the step. One calculator jumped between all these structures, which is the likely cause of any warning on its trajectory's energy.", "known_errors": ["Against 15 barriers of small molecules on Ru, Rh, Ir and NiAl, derived from measurements (three are those of functionals that match molecular beams, one of them RPBE), the mean absolute error was 0.41 eV (46% of the mean size) in rev-vdW-DF2, 0.50 (55%) in r²SCAN+rVV10, 0.35 (39%) in optB88-vdW and 0.16 (18%) in RPBE. On average rev-vdW-DF2 put the 7 from the gas 0.56 eV (77%) too low, the 5 splittings on the surface 0.29 eV (31%) too low and the 3 recombinations 0.28 eV (22%) too high. In rev-vdW-DF2, 29 differences between them of over 0.2 eV (0.87 on average) were 58% off, and 86% had the right sign. So rev-vdW-DF2 missed our pass mark (0.2 eV and 25%, with differences under 50% off and 85% right in sign). RPBE met it. Trends between faces are barely tested. No measured case had a halogen, a precursor or a large ligand, or was on Mo or a silicide.", "A random 162 steps were searched again on PET-MAD alone, about three times as hard and from another seed. In rev-vdW-DF2 its top was over 0.1 eV lower (about 14% of a typical barrier) in 24, and that much higher in 11. Only 10 of the lower ones were converged saddles that lead to the products, and those were at most 0.5 eV lower.", "As a test of the program alone, VASP made r²SCAN+rVV10 single points on the same structures for 1099 steps of smaller fragments without spin. Its barriers differed from our DFT code's by a mean 0.004 eV (0.6% of their mean size), and by at most 0.03."], "outcome": "The top is a saddle that was converged on DFT's forces, with a negative curvature along its mode. DFT relaxations from its two sides gave the structures before and after it. Those could stop at 0.05 eV/Å, so either may be a shelf and no true minimum.", "top_above_the_reactants_eV": {"rev-vdW-DF2": 0.14, "r²SCAN+rVV10": 0.26, "optB88-vdW": 0.16, "RPBE": 0.03, "range": "0.23 eV, 156% of their mean size (0.12 eV without RPBE)"}, "reaction_energy_eV": {"rev-vdW-DF2": -0.59, "r²SCAN+rVV10": -0.45, "optB88-vdW": -0.59, "RPBE": -0.71, "range": "0.26 eV, 44% of their mean size (0.14 eV without RPBE)", "signs": "agree"}, "rates": {"about": "By transition-state theory, at kT/h over the highest in free energy of the top and the two sides, with no tunnelling, diffusion or count of equivalent paths. Where two fragments meet, a constant is per site, and is to be multiplied by both coverages. The adsorbate's atoms vibrate harmonically on a rigid slab, with imaginary modes and those under 50 cm⁻¹ raised to that, which understates the entropy of what is loosely bound.", "°C": [200, 300, 400], "forward": {"rev-vdW-DF2_zero_point_change_to_the_top_eV": -0.12, "rev-vdW-DF2_prefactor_over_the_top_at_300_°C_per_s": "6.2e+13", "log10_rate_constant_per_s": {"rev-vdW-DF2": [13.0, 13.1, 13.1], "r²SCAN+rVV10": [12.2, 12.5, 12.8], "optB88-vdW": [13.0, 13.1, 13.1], "RPBE": [13.0, 13.1, 13.1], "range": [0.8, 0.6, 0.3], "range_without_RPBE": [0.8, 0.6, 0.3]}}, "backward": {"rev-vdW-DF2_zero_point_change_to_the_top_eV": -0.01, "rev-vdW-DF2_prefactor_over_the_top_at_300_°C_per_s": "9.4e+12", "log10_rate_constant_per_s": {"rev-vdW-DF2": [4.8, 6.1, 7.1], "r²SCAN+rVV10": [5.5, 6.9, 7.8], "optB88-vdW": [4.8, 6.1, 7.1], "RPBE": [3.5, 5.1, 6.2], "range": [2.0, 1.8, 1.6], "range_without_RPBE": [0.7, 0.8, 0.7]}}}, "in_rev-vdW-DF2": {"apart": {"CH3NHCH*": "C to 3 Co; N to 1 Co", "CH3NHC*": "C to 3 Co", "H*": "H to 3 Co"}, "along_the_path": {"before": {"eV_against_the_top_on_the_structures_mesh": -0.06, "parting_C1–H2_Å": 1.19, "bonded": "C to 3 Co; H to 1 Co"}, "top": {"eV_against_the_top_on_the_structures_mesh": 0.0, "parting_C1–H2_Å": 1.44, "bonded": "C to 3 Co; H to 1 Co"}, "after": {"eV_against_the_top_on_the_structures_mesh": -0.75, "parting_C1–H2_Å": 2.82, "bonded": "C to 3 Co; H to 3 Co"}}, "at_the_top": {"bonds_to_the_slab_Å": {"C1–Co(s)": [1.85, 1.91, 2.04], "H2–Co(s)": [1.53]}, "own_bonds_Å": {"C1–N3": 1.35, "N3–H4": 1.02, "N3–C5": 1.46, "C5–H6": 1.1, "C5–H7": 1.1, "C5–H8": 1.1}, "bader_charge_e": -0.26, "bader_charges_e": {"C1": 0.05, "H2": -0.05, "N3": -1.1, "H4": 0.41, "C5": 0.34, "H6": 0.03, "H7": 0.03, "H8": 0.03}, "work_function_eV": {"clean": 5.21, "with_it": 4.0}, "d_band_centre_of_the_bonded_atoms_when_clean_eV": -1.39, "moment_of_the_cell_μB": {"clean": 106.89, "with_it": 104.94}, "largest_move_of_a_slab_atom_Å": 0.08, "wavenumbers_cm-1": "522i 62 73 104 155 243 297 385 401 511 687 974 1092 1138 1284 1393 1425 1427 1454 1918 2920 2979 3045 3464", "structure_Å": "C1 0.00 0.00 1.33; H2 1.13 -0.85 1.57; N3 -0.19 0.44 2.59; H4 -1.09 0.86 2.80; C5 0.88 0.58 3.58; H6 0.45 0.98 4.51; H7 1.33 -0.40 3.78; H8 1.66 1.26 3.21; Co(s) -1.31 -0.59 0.07; Co(s) 1.22 -0.59 0.07; Co(s) -0.05 1.58 0.03"}}, "run_times": ["a search for a fragment's poses with the learned potential PET-MAD (72 atoms): 475 s on 16 vCPUs (AMD EPYC).", "a search for a step's saddles with the learned potential PET-MAD (72 atoms): 1,277 s on 16 vCPUs (Intel Xeon).", "rev-vdW-DF2 search for a saddle and its ends in our DFT code, with the learned potential PET-MAD choosing the steps, 2 runs (72 atoms): 567 to 1,365 s each on 16 vCPUs (AMD EPYC).", "rev-vdW-DF2 relaxation of a slab in our DFT code (64 atoms): 82 s on 16 vCPUs (Intel Xeon).", "rev-vdW-DF2 single point on a slab in our DFT code, with a search for lower electronic states, 3 runs (64 to 72 atoms): 138 to 294 s each on 16 vCPUs (AMD EPYC, Intel Xeon).", "r²SCAN+rVV10 single point on a slab in our DFT code, with a search for lower electronic states, 2 runs (64 to 72 atoms): 241 to 421 s each on 16 vCPUs (AMD EPYC, Intel Xeon).", "optB88-vdW single point on a slab in our DFT code, with a search for lower electronic states, 2 runs (64 to 72 atoms): 152 to 277 s each on 16 vCPUs (AMD EPYC, Intel Xeon).", "RPBE single point on a slab in our DFT code, with a search for lower electronic states, 2 runs (64 to 72 atoms): 124 to 315 s each on 16 vCPUs (AMD EPYC, Intel Xeon).", "searches for saddles and their ends with a learned potential, and not DFT (72 atoms): 21 s on one shared H100.", "rev-vdW-DF2 force constants of an adsorbate by finite differences in our DFT code, 2 runs (72 atoms): 514 to 1,567 s each on 16 vCPUs (AMD EPYC, Intel Xeon)."]}